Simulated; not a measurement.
{"formula": "Ca2AlGe3", "space_group": "Pnma", "property": "Bader charges", "method": {"name": "r²SCAN, with Bader's analysis of the density", "program": "our DFT code", "known_error": "In our tests on over 100 crystals, our DFT code's and VASP's mean charges of an element differed by 0.01 e in the median, and by about 0.3 e at most, in perchlorates, where our DFT code's match a calculation with all the electrons."}, "notes": ["Sites are numbered by element in the order of the structure's list, and are given only where an element's atoms differ by 0.05 e or more.", "A Bader charge is not an oxidation state: in a salt it's usually smaller, and in an alloy it also counts how the atoms share the space.", "Our own script averages the atoms' charges, and gives any maximum of the density on a bond between two like atoms of a non-metal or metalloid to those atoms.", "Electrons between the atoms, as in an electride, count as an atom's unless the density has a maximum there."], "structure": {"cell": {"a": 7.037, "b": 4.204, "c": 18.535}, "sites": [["Ca", "4c", 0.1551, 0.25, 0.079], ["Ca", "4c", 0.2084, 0.25, 0.3022], ["Al", "4c", 0.4637, 0.25, 0.9411], ["Ge", "4c", 0.1156, 0.25, 0.6873], ["Ge", "4c", 0.2364, 0.25, 0.4653], ["Ge", "4c", 0.4684, 0.25, 0.6912]], "relaxed_in": "r²SCAN", "starting_structure": "a calculated one from the Alexandria database"}, "values": {"mean_charges_e": {"Ca": 1.39, "Al": 1.57, "Ge": -1.45}, "charges_of_unlike_sites_e": {"Ge1": -1.19, "Ge2": -2.27, "Ge3": -0.9}, "mean_basin_volumes_Å3": {"Ca": 14.4, "Al": 10.5, "Ge": 32.6}}, "ground_state": {"method": "r²SCAN", "program": "our DFT code", "energy_above_hull_meV_per_atom": 21, "magnetic_order": "none"}, "run_times": {"this_property": ["Our DFT code, r²SCAN single point with Bader charges (24 atoms, 160 k-points): 19 s on 16 vCPUs (AMD EPYC)."]}}